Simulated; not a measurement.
{"material": "amorphous SiO₂/largely crystalline HfO₂ with an oxide layer of Dy, at 10.9×10¹⁴ cations/cm²", "family": "thinner and thicker dipole layers between amorphous silica and largely crystalline hafnia", "design": {"dopant": "Dy", "codopant": null, "share": 50, "cations": 12}, "added_cations_1e14_per_cm2": {"Dy": 10.88}, "method": "Learned potentials made this structure. NEP89 quenched the two films, and PET-MAD relaxed them, and then, with every mass set to 25 u, melted the middle of the stack at 5000 K, held it at 3200 K for 4.5 ps, cooled it to 1400 K in 9 ps and then to 100 K, and relaxed it. r²SCAN in our DFT code at 500 eV (PAW, Γ point, dipole correction) then relaxed it for up to 12 steps, towards 0.12 eV/Å. Atoms tagged 0 stayed where the potentials put them, and those tagged 2 moved as one body. The undoped stacks' and crystalline oxides' values were calculated beforehand in our DFT code, with the same PAW files. A threshold shift is the vacuum step of a blank, which is the same stack with a layer of HfO₂, less this stack's. The learned potential is poor for open 4f shells, so it melted Y in place of Dy, and only the DFT relaxation tells the two apart. There Dy is trivalent, with its 4f electrons held in the core, so their levels are left out of the gap. The blank's layer has as many cations as this one. What HSE06 adds to the blank is taken from a blank with eight. No cell was tested for whether bonds still join the silica to the hafnia.", "check_against_measurements": "At this dose the method failed its check. With La, Al and Y, mean shifts from the blank were 0.37 V off, where predicting no shift gives 0.29, though the three came out in the measured order. From the stack with no layer, which wasn't the check's zero, they were 0.20 V off. The measured values were interpolated or scaled from other doses, and the other elements and quantities are unchecked at this one. Measured with Dy alone, in other stacks: about −0.25 V from a 1 nm cap, of which an unknown share reached the interface (Van Elshocht et al., Journal of Vacuum Science and Technology B 27, 209, 2009).", "limits": "There is no silicon channel, gate metal or fixed charge, and the layer was put at the interface by hand. The potentials have no explicit long-range electrostatics. PET-MAD's energies favour large dipoles more than r²SCAN's do, so it probably exaggerates differences between layers. The slab's free faces can set its gap. The melt's height is fixed by an assumed volume for each oxide, which the added thickness mostly repeats.", "note": "This is one small glass. Its step scatters from glass to glass by 0.6 to 1.2 V, depending on the layer, so only the mean of many is a prediction. A state's shares are as our DFT code divides it among the atoms, and another division would give other shares.", "caution": "Some of these results are doubtful; see the notes after them.", "zero_of_the_shifts": "The blank only adds HfO₂ to HfO₂, which should shift nothing, yet its vacuum step lies 0.41 ± 0.05 V from that of the stack with no layer, for an unknown cause. So the zero of these shifts is unsure by about that much, and those from the blank were mostly more negative than the measured ones.", "threshold_shift_of_all_cells_V": {"mean": -0.648, "standard_error": 0.07, "cells": 127, "mean_from_the_stack_with_no_layer": -0.243}, "r2SCAN": {"vacuum_step_hafnia_less_silica_eV": -0.582, "slab_gap_eV": 4.141, "highest_filled_state_shares": {"Si": 0.0, "O": 0.96, "Hf": 0.04, "Dy": 0.0}, "lowest_empty_state_shares": {"Si": 0.07, "O": 0.61, "Hf": 0.05, "Dy": 0.27}, "threshold_shift_V": -0.464, "largest_force_left_eV_per_angstrom": 0.265, "dopants": {"Dy": {"effective_coordination_number": 5.19, "oxygen_bond_angstrom": 2.251, "share_of_its_oxygens_on_Si": 0.42, "share_of_its_oxygens_on_Hf": 0.53}}, "Si_O_Si_bridges": 41, "oxygens_on_one_Si": 14, "O_O_bonds": 0}, "structure_from_the_learned_potentials": {"cell_angstrom": [10.5, 10.5, 31.0], "elements": "Si O O Si Si Si Si O O Si Si O Si O O O O O O Si O O Si O O O O Si O Si O Si O O O O O O Si O O O Si O Si O Si Si O Si O Si Si O O Si O O O O O O O Si O Si O O O O O O O O O Hf Hf Hf O O O Hf O Hf O Hf O Hf Hf Hf O O O Hf O O Hf Hf O O Hf Hf O O O Hf O O Hf O O Hf O O O O O Hf Hf O O Hf O O Hf O O Hf Hf O O O O O O O O O O O Hf O O O O O O Dy Dy O Dy O Dy O Dy Dy Dy O Dy O Dy Dy O O O Dy O O O O O O O Dy", "tags": "000110000011010101110110011001011111011101001111100011011110010010101010121212222212222122112112112121211122111211212122112212222111211211211122111111111111111111111111111111", "positions_angstrom": [[0.76, 0.581, 6.096], [4.452, 4.374, 8.262], [8.65, 3.185, 6.985], [2.799, 7.008, 14.047], [10.163, 3.854, 10.584], [4.683, 7.5, 6.795], [5.706, 1.906, 6.188], [0.191, 9.733, 6.802], [2.17, 0.05, 5.443], [8.631, 1.666, 6.396], [7.02, 6.918, 10.939], [2.648, 5.762, 9.298], [9.533, 9.768, 7.945], [1.886, 10.043, 14.948], [4.379, 6.017, 6.182], [8.26, 0.126, 17.644], [1.183, 1.844, 7.021], [1.854, 0.294, 10.811], [8.888, 3.69, 11.642], [8.545, 1.048, 16.344], [5.341, 3.475, 5.924], [5.519, 9.903, 9.481], [7.813, 4.592, 12.55], [3.704, 10.429, 7.698], [3.813, 7.754, 8.151], [6.217, 8.24, 11.564], [2.477, 6.476, 12.46], [9.352, 4.511, 7.588], [2.787, 3.875, 6.285], [3.435, 9.555, 15.24], [4.206, 8.718, 5.805], [9.096, 7.175, 12.77], [10.218, 10.209, 9.383], [8.732, 5.686, 13.328], [7.18, 3.437, 13.446], [1.5, 3.624, 14.221], [7.197, 1.58, 5.645], [4.27, 10.121, 11.766], [3.29, 4.279, 9.388], [6.722, 5.498, 11.695], [8.646, 0.603, 7.638], [3.748, 4.031, 10.865], [1.56, 3.396, 7.232], [2.054, 3.38, 8.778], [2.98, 7.298, 9.464], [3.662, 5.752, 14.521], [1.167, 6.636, 11.474], [3.287, 0.882, 11.303], [4.028, 7.815, 10.569], [7.62, 7.162, 7.944], [9.89, 1.242, 5.402], [4.726, 0.668, 8.728], [5.003, 9.069, 10.782], [9.598, 2.18, 16.836], [8.622, 8.436, 7.941], [0.276, 0.64, 10.616], [6.909, 6.799, 9.359], [4.005, 1.452, 9.938], [3.951, 4.436, 17.746], [9.582, 4.357, 9.185], [0.354, 4.46, 6.953], [9.954, 0.329, 11.961], [4.675, 0.869, 5.468], [4.265, 4.461, 6.637], [0.184, 2.319, 10.472], [3.661, 10.243, 6.073], [1.512, 7.634, 10.217], [8.454, 5.859, 7.36], [0.169, 7.426, 12.498], [5.608, 1.663, 7.805], [0.622, 5.084, 11.178], [6.298, 7.531, 7.057], [2.578, 1.168, 21.575], [6.695, 1.546, 25.595], [9.185, 10.114, 20.629], [5.257, 1.545, 24.07], [0.639, 2.562, 18.125], [0.013, 5.04, 24.065], [6.37, 10.294, 23.783], [9.14, 5.039, 25.534], [3.844, 6.8, 23.59], [0.007, 1.544, 24.066], [7.74, 4.397, 20.706], [5.255, 8.546, 24.075], [3.842, 10.298, 23.587], [7.843, 10.293, 25.167], [9.102, 3.284, 23.582], [0.828, 10.384, 21.143], [7.845, 6.792, 25.168], [7.846, 3.289, 25.165], [4.032, 3.191, 14.825], [2.582, 6.11, 20.61], [3.884, 8.55, 25.547], [0.75, 6.784, 21.112], [7.23, 7.348, 21.205], [9.095, 6.794, 23.583], [4.22, 10.354, 21.097], [7.534, 0.048, 21.648], [1.443, 8.545, 25.594], [7.979, 8.07, 18.664], [2.593, 6.794, 25.172], [6.032, 3.248, 21.137], [6.378, 3.293, 23.774], [0.146, 1.767, 21.91], [10.316, 8.575, 16.969], [2.284, 3.099, 21.631], [1.129, 3.292, 23.774], [6.701, 5.04, 25.595], [9.368, 3.358, 21.299], [5.374, 1.405, 21.968], [6.061, 2.725, 19.191], [2.594, 3.292, 25.169], [6.319, 10.138, 20.218], [9.818, 5.978, 19.95], [1.122, 6.794, 23.781], [5.423, 5.031, 22.043], [1.12, 10.295, 23.781], [7.794, 6.25, 19.611], [2.59, 10.296, 25.171], [9.136, 8.544, 25.538], [4.051, 0.252, 19.066], [5.39, 6.898, 21.31], [3.886, 1.545, 25.544], [3.851, 3.291, 23.586], [3.685, 6.017, 18.938], [6.37, 6.795, 23.784], [1.449, 5.042, 25.595], [0.007, 8.545, 24.067], [5.262, 5.042, 24.071], [8.302, 5.342, 17.827], [6.424, 9.224, 16.024], [0.276, 8.542, 22.006], [9.092, 10.295, 23.581], [0.38, 4.748, 21.924], [2.493, 9.298, 20.775], [6.696, 8.544, 25.598], [3.691, 9.173, 16.759], [5.04, 8.732, 22.026], [1.443, 1.548, 25.596], [7.811, 1.979, 21.554], [9.475, 9.389, 18.693], [1.765, 3.044, 19.719], [3.889, 5.043, 25.54], [9.136, 1.539, 25.54], [8.556, 8.266, 13.804], [0.732, 0.252, 19.058], [7.198, 1.972, 16.157], [3.167, 4.166, 12.919], [5.875, 9.335, 18.094], [3.792, 8.343, 14.137], [7.84, 3.302, 18.064], [9.205, 0.421, 14.992], [2.521, 4.633, 16.122], [2.282, 6.685, 17.706], [10.474, 6.39, 17.827], [2.419, 9.039, 18.542], [6.366, 9.132, 14.031], [0.522, 8.04, 19.417], [5.743, 2.02, 14.545], [9.529, 2.834, 19.405], [2.351, 1.738, 14.755], [8.699, 1.561, 13.104], [8.548, 7.286, 11.253], [6.874, 0.584, 13.277], [5.728, 5.842, 19.541], [10.498, 8.928, 14.911], [2.29, 2.196, 16.964], [4.397, 7.935, 19.241], [3.15, 1.868, 12.546], [0.683, 4.4, 17.367], [1.451, 7.214, 14.876], [4.34, 0.319, 14.771], [4.01, 3.401, 20.704], [3.886, 2.462, 18.686]]}, "structure_after_r2SCAN": {"cell_angstrom": [10.5, 10.5, 31.0], "elements": "Si O O Si Si Si Si O O Si Si O Si O O O O O O Si O O Si O O O O Si O Si O Si O O O O O O Si O O O Si O Si O Si Si O Si O Si Si O O Si O O O O O O O Si O Si O O O O O O O O O Hf Hf Hf O O O Hf O Hf O Hf O Hf Hf Hf O O O Hf O O Hf Hf O O Hf Hf O O O Hf O O Hf O O Hf O O O O O Hf Hf O O Hf O O Hf O O Hf Hf O O O O O O O O O O O Hf O O O O O O Dy Dy O Dy O Dy O Dy Dy Dy O Dy O Dy Dy O O O Dy O O O O O O O Dy", "tags": "000110000011010101110110011001011111011101001111100011011110010010101010121212222212222122112112112121211122111211212122112212222111211211211122111111111111111111111111111111", "positions_angstrom": [[0.76, 0.581, 6.096], [4.452, 4.374, 8.262], [8.65, 3.185, 6.985], [3.096, 6.935, 14.0], [10.195, 3.86, 10.577], [4.683, 7.5, 6.795], [5.706, 1.906, 6.188], [0.191, 9.733, 6.802], [2.17, 0.05, 5.443], [8.631, 1.666, 6.396], [7.117, 6.954, 10.996], [2.65, 5.762, 9.27], [9.533, 9.768, 7.945], [2.132, 10.084, 14.644], [4.379, 6.017, 6.182], [8.95, 0.243, 17.658], [1.183, 1.844, 7.021], [1.88, 0.286, 10.732], [8.949, 3.729, 11.661], [9.247, 1.155, 16.34], [5.341, 3.475, 5.924], [5.54, 9.905, 9.461], [7.867, 4.575, 12.61], [3.704, 10.429, 7.698], [3.813, 7.754, 8.151], [6.332, 8.309, 11.568], [2.624, 6.338, 12.484], [9.352, 4.511, 7.588], [2.787, 3.875, 6.285], [3.646, 9.551, 14.956], [4.206, 8.718, 5.805], [9.196, 7.136, 12.873], [10.224, 10.198, 9.366], [8.786, 5.658, 13.415], [7.287, 3.387, 13.485], [1.997, 3.715, 14.326], [7.197, 1.58, 5.645], [4.263, 10.102, 11.708], [3.291, 4.28, 9.38], [6.795, 5.528, 11.758], [8.646, 0.603, 7.638], [3.809, 4.034, 10.823], [1.56, 3.396, 7.232], [2.054, 3.38, 8.778], [3.05, 7.275, 9.508], [4.095, 5.772, 14.441], [1.285, 6.557, 11.558], [3.294, 0.874, 11.28], [4.189, 7.734, 10.554], [7.62, 7.162, 7.944], [9.89, 1.242, 5.402], [4.726, 0.668, 8.728], [5.073, 9.063, 10.785], [10.475, 2.111, 16.799], [8.622, 8.436, 7.941], [0.302, 0.624, 10.593], [7.012, 6.822, 9.408], [4.021, 1.467, 9.924], [4.795, 4.485, 17.674], [9.582, 4.357, 9.185], [0.354, 4.46, 6.953], [10.011, 0.276, 11.937], [4.675, 0.869, 5.468], [4.265, 4.461, 6.637], [0.176, 2.308, 10.476], [3.661, 10.243, 6.073], [1.638, 7.623, 10.35], [8.454, 5.859, 7.36], [0.292, 7.316, 12.63], [5.608, 1.663, 7.805], [0.666, 5.071, 11.161], [6.298, 7.531, 7.057], [3.439, 1.342, 21.531], [7.587, 1.728, 25.548], [10.048, 10.275, 20.599], [6.149, 1.727, 24.022], [1.426, 2.591, 18.151], [0.904, 5.222, 24.018], [7.261, 10.476, 23.735], [10.032, 5.221, 25.486], [4.735, 6.982, 23.543], [0.899, 1.726, 24.019], [8.586, 4.559, 20.662], [6.146, 8.728, 24.028], [4.733, 10.48, 23.54], [8.734, 10.475, 25.12], [9.993, 3.466, 23.535], [1.697, 10.552, 21.096], [8.737, 6.974, 25.12], [8.737, 3.471, 25.118], [4.514, 3.087, 14.746], [3.513, 6.35, 20.55], [4.775, 8.732, 25.5], [1.63, 6.968, 21.019], [7.947, 7.479, 21.157], [9.987, 6.976, 23.535], [5.074, 10.53, 21.105], [8.442, 0.239, 21.654], [2.335, 8.727, 25.547], [8.73, 8.274, 18.7], [3.484, 6.976, 25.124], [6.86, 3.43, 21.08], [7.27, 3.475, 23.727], [1.023, 1.951, 21.864], [10.861, 8.636, 16.891], [3.112, 3.276, 21.617], [2.02, 3.474, 23.727], [7.592, 5.222, 25.548], [10.216, 3.532, 21.264], [6.213, 1.613, 21.928], [6.892, 2.86, 19.151], [3.486, 3.474, 25.121], [7.176, 10.33, 20.262], [10.636, 6.179, 19.912], [2.013, 6.976, 23.734], [6.275, 5.196, 22.004], [2.011, 10.477, 23.734], [8.592, 6.414, 19.597], [3.482, 10.478, 25.124], [10.027, 8.726, 25.49], [4.933, 0.343, 19.011], [6.099, 7.034, 21.252], [4.777, 1.727, 25.496], [4.742, 3.473, 23.539], [4.541, 6.105, 18.822], [7.262, 6.977, 23.736], [2.34, 5.224, 25.547], [0.898, 8.727, 24.02], [6.153, 5.224, 24.023], [9.092, 5.537, 17.792], [6.819, 10.06, 16.028], [1.153, 8.701, 21.943], [9.983, 10.477, 23.533], [1.294, 4.915, 21.847], [3.359, 9.466, 20.739], [7.587, 8.726, 25.55], [3.95, 9.192, 16.461], [5.847, 8.888, 21.978], [2.334, 1.73, 25.549], [8.671, 2.163, 21.558], [10.288, 9.521, 18.652], [2.578, 3.163, 19.707], [4.781, 5.225, 25.492], [10.027, 1.721, 25.493], [8.715, 8.241, 13.927], [1.568, 0.393, 19.01], [8.036, 2.246, 16.162], [3.618, 4.097, 12.94], [6.802, 9.603, 18.198], [4.033, 8.3, 13.922], [8.671, 3.47, 18.034], [9.686, 0.459, 14.937], [3.227, 4.608, 16.145], [3.061, 6.687, 17.658], [11.267, 6.495, 17.729], [3.298, 9.132, 18.496], [6.615, 9.248, 14.153], [1.367, 8.2, 19.313], [6.212, 1.825, 14.924], [10.309, 2.929, 19.386], [2.714, 1.775, 14.786], [8.956, 1.622, 13.141], [8.647, 7.286, 11.358], [7.173, 0.595, 13.349], [6.539, 5.937, 19.51], [10.832, 8.898, 14.814], [3.079, 2.265, 16.986], [5.255, 8.055, 19.018], [3.123, 1.872, 12.5], [1.404, 4.438, 17.39], [1.814, 7.183, 14.922], [4.628, 0.265, 14.5], [4.831, 3.597, 20.657], [4.668, 2.57, 18.713]]}, "notes_on_the_results": {"known_limit": "Where our DFT code holds a lanthanide's 4f shell in the core, it uses pslibrary's PAW files with an added f projector. That projector was set by agreement with VASP, so a repeat in VASP isn't wholly independent. "}, "run_times": ["melt and quench of 2 cells with the learned potential PET-MAD, 64 runs (174 atoms): 2,479 to 5,408 s each on 4 vCPUs (AMD EPYC, Intel Xeon).", "r²SCAN relaxation in our DFT code, 127 runs (174 atoms): 151 to 1,354 s each on 16 vCPUs (AMD EPYC, Intel Xeon).", "HSE06 single point in our DFT code, 4 runs (174 atoms): 646 to 1,273 s each on 16 vCPUs (AMD EPYC, Intel Xeon)."]}